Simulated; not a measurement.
{"formula": "Rb2(PF6)Cl", "space_group": "C2/m", "property": "band gap", "method": {"name": "HSE06, without phonons or spin–orbit coupling, but for the values that name the coupling", "program": "dft"}, "notes": ["Coordinates of k are in the reciprocal axes of the conventional cell."], "values": {"band_gap_eV": 6.37, "gap_type": "indirect", "valence_top_at": "zone-boundary point k = (1, 0, 0)", "conduction_bottom_at": "Γ", "least_direct_gap_eV": 6.46, "least_direct_gap_at": "Γ", "band_gap_with_spin_orbit_eV": 6.36}, "structure": {"cell": {"a": 9.618, "b": 5.151, "c": 8.091, "beta": 110.48}, "sites": [["Rb", "4i", 0.2286, 0, 0.7021], ["P", "2a", 0, 0, 0], ["Cl", "2d", 0, 0.5, 0.5], ["F", "4i", 0.1085, 0, 0.2063], ["F", "8j", 0.1006, 0.2213, 0.9571]], "relaxed_in": "r²SCAN", "starting_structure": "a calculated one from the Alexandria database"}, "ground_state": {"method": "r²SCAN", "program": "dft", "energy_above_hull_meV_per_atom": 24, "band_gap_eV": 5.63, "magnetic_order": "none"}, "notes_on_the_results": {"notes": ["The gap with spin–orbit coupling is HSE06's, less the 0.01 eV that the coupling takes from the gap in r²SCAN on this structure."], "on_the_method": {"known_error": "In our tests on 19 halides to which it gave over 6 eV, HSE06 was 2 eV narrower than the measured gap on average."}}, "run_times": {"this_property": ["HSE06 single point with band energies (10 atoms, 30 k-points, bands at 6 k-points): 14 s on 16 vCPUs (Intel Xeon).", "r²SCAN+SOC single point with band energies (10 atoms, 64 k-points, with a search for the band edges over many further k-points): 16 s on 16 vCPUs (Intel Xeon).", "Together these used 8.0 vCPU-minutes.", "Of these, the runs added for a study of the band edges with spin–orbit coupling (methods run: r²SCAN+SOC) used 4.3 vCPU-minutes.", "A calculation may also rest on runs that weren't added for it."]}}